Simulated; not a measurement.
{"formula": "Ge(SeO3)2", "space_group": "Pa-3", "property": "point defect", "of": {"defect": "interstitial H"}, "method": {"name": "r²SCAN supercell at one k-point, searched from several starting structures in PBEsol, corrected for its size, and set against HSE06's band edges", "program": "VASP 6.6.1, with our DFT code for the band edges and the permittivity, and pydefect 0.10.1 for the correction"}, "notes": ["Charges from +1 to −1 were calculated, in a supercell of 72 atoms whose images lie 11.0 Å apart. There, at one mean-value k-point, away from Γ, VASP relaxed nine defect structures with PBEsol, and then, with r²SCAN, the best at each charge that the defect held. A relaxation stops, often at its first step in the second functional, once it is predicted to gain under 4 meV more in the first or 8 meV in the second, and that gain is counted. One that runs out of steps may have up to 50 meV left. The size correction (after Kumagai and Oba) uses a static permittivity of 7.7.", "Only its likeliest places were calculated, so a lower one may have been missed. Only the nearest neighbours are listed, so longer bonds may be left out. HSE06 often makes so wide a gap too narrow, by a few tenths of an eV or, in the widest, by over 2 eV, so levels may lie further from one edge or both than is given, and one just inside the true gap may be missed. The edges' error also passes into the formation energies of charged states, and of those with a shallow or localised carrier.", "The remaining notes are on the crystal's structure and ground state.", "The gap in r²SCAN is typically 20 to 30% too narrow, by our tests."], "caution": "Some of these results are doubtful; see the notes after them.", "structure": {"cell": {"a": 7.799}, "sites": [["Ge", "4a", 0, 0, 0], ["Se", "8c", 0.3297, 0.3297, 0.3297], ["O", "24d", 0.0279, 0.7384, 0.4699]], "relaxed_in": "r²SCAN", "starting_structure": "a calculated one from the Materials Project"}, "values": {"host_band_gap_eV": 5.09, "stable_charges": [1, 0, -1], "transition_levels": [{"charges": "+1/0", "above_valence_band_eV": 3.37, "below_conduction_band_eV": 1.72}, {"charges": "0/-1", "above_valence_band_eV": 3.96, "below_conduction_band_eV": 1.13}], "formation_energy_with_fermi_level_at_valence_band_top_eV": {"+1": -1.72, "0": 1.65, "-1": 5.61}, "formation_energy_with_fermi_level_in_mid_gap_eV": 0.82, "growth_for_these_energies": {"favours_the_defect": "most", "chemical_potentials_from_elements_at_0_K_eV": {"H": -0.99}, "in_equilibrium_with": ["elemental Se", "solid GeO₂ from the Materials Project", "solid H₂O from the Materials Project"]}, "unpaired_electrons": {"+1": 0, "0": 1, "-1": 0}, "capture_of_a_carrier": {"charge_before": 0, "captures": "hole", "zero_phonon_line_eV": 3.37, "relaxation_energy_eV": 1.67, "mean_phonon_energy_meV": 56, "huang_rhys_factor": null, "classical_barrier_to_nonradiative_capture_eV": 0.43, "emission_peak_if_radiative_eV": 1.7, "emission_width_at_300_K_eV": 0.81}}, "ground_state": {"method": "r²SCAN", "program": "our DFT code", "energy_above_hull_meV_per_atom": 5, "magnetic_order": "none"}, "notes_on_the_results": {"notes": ["Aligned by the mean electrostatic potential, HSE06's valence-band top lies 0.74 eV below r²SCAN's, and its conduction-band bottom 0.44 eV above r²SCAN's, whose gap is 3.91 eV with the supercell's settings. Unless it is said below, a deep level stays put while those edges move, so its depth changes by that edge's shift.", "At a charge of +1, it has 1 O at 0.97 Å. At a charge of 0, with one unpaired electron and 63% of the atoms' spin on one Se, it has 1 O at 0.96 Å. At a charge of −1, it has 1 O at 0.97 Å, and one O atom has moved 0.8 Å off its site.", "From H₂ gas at 1000 K and 1 bar, whatever else that would form, H⁺ costs −2.00 eV with the Fermi level at the valence-band top.", "At a charge of 0 the defect can capture a hole from the valence-band top, which frees 3.37 eV. The atoms then move, by 8.3 amu^½ Å in mass-weighted distance, and give 1.67 eV to phonons, so the emission peaks at 1.70 eV. Of that relaxation, 0.26 eV is the correction for the cell's size, mostly for the ions' polarisation beyond it. The motion and its forces are only those within the cell. By the forces that set off that motion, the phonons' mean energy is 56 meV, and so the Huang–Rhys factor is 30. That makes the band 0.72 eV wide at half its height in the cold, and 0.81 eV at 300 K. The two states' parabolas cross 0.43 eV up, which is the classical barrier to capture without light. Any error in HSE06's gap passes into these energies. Stiff modes rule the phonons' mean energy, and far softer ones the atoms' motion, so that Huang–Rhys factor can't be trusted. The hole is taken from its band's edge, though by this method it first traps itself in this crystal, by 0.43 eV, which would lower the zero-phonon line by as much. In our tests in GaN, this method's emission peaks were 0.15 to 0.9 eV too low.", "In r²SCAN the lowest state at a charge of −1 came from the proton's own structure, and lies 0.96 eV below the best from the other starting structures. From +1 to that state the H stays bonded to O, and one Se–O bond lengthens from 1.82 to 2.94 Å.", "H is bonded at −1 as it is at +1, so it isn't a hydride there, and the two electrons are on the host.", "H₂ and O₂ are taken as no richer than at 1000 K and 1 bar, and all else is at 0 K. Steam and hydrogen's other gaseous compounds are counted only as solids at 0 K, so in a crystal that hydrogen reduces easily the true formation energy is higher. With the Fermi level less than 1.72 eV above the valence-band top its energy is below zero, so it would form until it had pushed the Fermi level back.", "The remaining notes are on the crystal's structure and ground state.", "The crystal lies 5 meV per atom above another structure of this formula, one from the Materials Project in space group P2_1/c."], "on_the_method": {"known_error": "This sort of defect wasn't checked systematically, but donors' levels deeper than 0.1 eV were 0.4 eV from measured ones on average, and anion vacancies' 0.6 eV; formation energies were 0.5 eV off for Schottky and Frenkel pairs, nearly all in halides, and a like calculation of neutral oxygen vacancies was 0.8 eV off."}}, "run_times": {"this_property": ["Our DFT code, r²SCAN single point (36 atoms, 3×3×3 k-mesh): 11 s on 4 vCPUs (AMD EPYC).", "Our DFT code, HSE06 single point with band energies (36 atoms, 3×3×3 k-mesh, bands at 1 k-point): 56 s on 16 vCPUs (AMD EPYC).", "Our DFT code, r²SCAN single point with band energies (36 atoms, 54 k-points, bands at 4 k-points): 21 s on 4 vCPUs (AMD EPYC).", "Our DFT code, r²SCAN DFPT Γ-point phonons, permittivity and Born charges with their ground state (36 atoms, 3×3×3 k-mesh, further k-points of its own for the field's response): 76 s on 16 vCPUs (AMD EPYC).", "pydefect, finite-size charge corrections, 12 runs: 2 to 3 s each on 4 vCPUs, summing to 29 s.", "Its runs, timed or not, include those on the perfect crystal, and any on an element, but not those behind its hull of competing phases."]}}